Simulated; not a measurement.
{"formula": "La2Pd5Sb3", "space_group": "Cmc2_1", "property": "relaxed structure and formation energy", "method": {"name": "r²SCAN", "program": "dft", "known_error": "On compounds other than oxides and halides in our tests, it missed measured formation enthalpies by 0.06 eV per atom and volumes by 1.6% on average. Its competing phases and elements may have used any of our builds. Put on one zero, their energies agreed within 0.13 meV per atom in nine of ten, but about one magnetic run in fifty ended in another state."}, "notes": ["The values with spin–orbit coupling rest on a further run, with no atom moved. All the others leave it out.", "The hull is built from a list of measured and predicted phases of these elements, in the same method. Most of those were relaxed by a learned potential and then loosely by DFT, which in a few left the potential's cell as it was.", "In our tests the cohesive energies of 22 transition metals missed by 0.4 eV per atom on average, and a compound carries its elements' errors in proportion.", "The states at the Fermi level are averaged over about 0.1 eV.", "A label such as La1 counts that element's sites, in the structure's order.", "The formation energy is relative to double hcp La, fcc Pd (ferromagnetic in r²SCAN, unlike the real metal; the moments lower that metal by about 10 meV per Pd atom) and rhombohedral Sb.", "Our list of phases has no other structure of this formula, so none was compared."], "caution": "Some of these results are doubtful; see the notes after them.", "structure": {"cell": {"a": 4.52, "b": 24.932, "c": 7.706}, "sites": [["La", "4a", 0, -0.0036, 0.0278], ["La", "4a", 0, 0.3345, 0], ["Pd", "4a", 0, 0.1143, 0.8612], ["Pd", "4a", 0, 0.2089, 0.1201], ["Pd", "4a", 0, 0.2294, 0.7352], ["Pd", "4a", 0, 0.3684, 0.5692], ["Pd", "4a", 0, 0.4584, 0.7904], ["Sb", "4a", 0, 0.1075, 0.2583], ["Sb", "4a", 0, 0.274, 0.4199], ["Sb", "4a", 0, 0.4341, 0.2658]], "relaxed_in": "r²SCAN", "before_relaxation": {"source": "a calculated one from the Alexandria database", "space_group": "Cmc2_1", "cell": {"a": 4.637, "b": 25.864, "c": 7.223}, "sites": [["La", "4a", 0, 0.0164, 0], ["La", "4a", 0, 0.325, 0.0006], ["Pd", "4a", 0, 0.1088, 0.7053], ["Pd", "4a", 0, 0.2087, 0.1702], ["Pd", "4a", 0, 0.2213, 0.7634], ["Pd", "4a", 0, 0.3811, 0.5052], ["Pd", "4a", 0, 0.4486, 0.8128], ["Sb", "4a", 0, 0.1085, 0.2947], ["Sb", "4a", 0, 0.2792, 0.4614], ["Sb", "4a", 0, 0.446, 0.2037]]}}, "values": {"formation_energy_eV_per_atom": -0.891, "energy_above_hull_meV_per_atom": 53, "cohesive_energy_eV_per_atom": 4.49, "band_gap_eV": 0.0, "states_at_fermi_level_per_eV_per_atom": 0.4, "unenhanced_sommerfeld_coefficient_mJ_per_K2_per_mol_of_atoms": 0.95, "density_g_per_cm3": 8.99, "volume_Å3_per_atom": 21.71, "magnetic_order": "none", "formation_energy_with_spin_orbit_eV_per_atom": -0.886, "band_gap_with_spin_orbit_eV": 0.0, "states_at_fermi_level_with_spin_orbit_per_eV_per_atom": 0.4, "dimensions_of_bonding": 3, "is_polar": true, "nearest_neighbours_Å": {"Pd–Sb": 2.62, "La–Pd": 3.06, "La–Sb": 3.22}, "neighbours": {"La1": "6 Pd (5 at 3.06 to 3.24 and 1 at 3.77 Å), 6 Sb at 3.29 to 3.49 Å and 2 La at 3.86 Å", "La2": "6 Sb at 3.22 to 3.58 Å and 10 Pd at 3.27 to 3.85 Å", "Pd1": "3 Sb (2 at 2.67 and 1 at 3.06 Å), 4 Pd (2 at 2.80, 1 at 3.03 and 1 at 3.09 Å) and 4 La (1 at 3.21, 1 at 3.77 and 2 at 3.81 Å) [2 more Sb at 3.61 Å]", "Pd2": "4 Sb (1 at 2.74, 2 at 2.77 and 1 at 2.82 Å), 6 Pd at 2.87 to 3.09 Å and 1 La at 3.27 Å", "Pd3": "3 Sb at 2.67 Å, 4 Pd (2 at 2.87, 1 at 3.01 and 1 at 3.03 Å) and 3 La (2 at 3.31 and 1 at 3.32 Å)", "Pd4": "4 Sb (1 at 2.62, 2 at 2.76 and 1 at 2.85 Å), 5 Pd (2 at 2.80, 1 at 2.82 and 2 at 3.00 Å) and 1 La at 3.43 Å", "Pd5": "3 Sb (1 at 2.69 and 2 at 2.81 Å), 1 Pd at 2.82 Å and 5 La (2 at 3.06, 2 at 3.24 and 1 at 3.49 Å)", "Sb1": "6 Pd at 2.74 to 3.06 Å and 4 La (2 at 3.27, 1 at 3.29 and 1 at 3.32 Å)", "Sb2": "7 Pd at 2.62 to 2.82 Å and 3 La (1 at 3.57 and 2 at 3.58 Å)", "Sb3": "4 Pd (2 at 2.67, 1 at 2.69 and 1 at 2.85 Å) and 5 La (1 at 3.22, 2 at 3.30 and 2 at 3.49 Å)"}, "lowest_mixture_of_other_formulas": [{"formula": "LaPd3Sb2", "space_group": "C2/m", "share_of_atoms": 0.48, "formation_energy_eV_per_atom": -0.881, "structure_is_from": "Alexandria"}, {"formula": "La2Pd9Sb3", "space_group": "Cmcm", "share_of_atoms": 0.28, "formation_energy_eV_per_atom": -0.771, "structure_is_by_analogy": true}, {"formula": "LaPdSb", "space_group": "P6_3/mmc", "share_of_atoms": 0.24, "formation_energy_eV_per_atom": -1.268, "structure_is_from": "the Materials Project"}], "energy_above_that_mixture_meV_per_atom": 53}, "notes_on_the_results": {"notes": ["DFT reaches this structure both by itself and after a learned potential has taken the relaxation's first steps. No distortion of lower symmetry was looked for, except any that an order of spins or orbitals brings, so the crystal may be unstable against one.", "The crystal's relaxation moved far from the starting structure.", "No lower state came from starting with parallel spins."]}, "run_times": {"relaxation_and_ground_state": ["The learned potential PET-MAD, first guess at the structure, which DFT may not use (20 atoms): 21 s on 4 vCPUs (AMD EPYC).", "r²SCAN single point, 2 runs (20 atoms, 20 k-points, spin-polarised): 44 s to 1.9 min each on 4 vCPUs (Intel Xeon).", "r²SCAN single point, 4 runs (20 atoms): from 29 s (135 k-points, light settings) to 70 s (288 k-points) on 16 vCPUs (Intel Xeon), summing to 3.7 min.", "r²SCAN relaxation, 3 runs (20 atoms): from 17 s (36 k-points, 5 steps) to 1.8 min (135 k-points, 9 steps) on 16 vCPUs, summing to 3.5 min.", "r²SCAN single point with band energies (20 atoms, 135 k-points, bands at 98 k-points): 78 s on 16 vCPUs (Intel Xeon).", "r²SCAN single point with density of states (20 atoms, 80 k-points, 640-point k-mesh for the density of states): 91 s on 16 vCPUs (Intel Xeon).", "r²SCAN+SOC single point with density of states (20 atoms, 80 k-points, 640-point k-mesh for the density of states): 6.3 min on 16 vCPUs (Intel Xeon).", "Together these used 4.5 vCPU-hours."]}}